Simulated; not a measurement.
{"formula": "K2SrMnBr6", "space_group": "P2_1/c", "property": "Bader charges", "method": {"name": "r²SCAN+U+rVV10 (U = 1.7 eV on Mn), with Bader's analysis of the density", "program": "our DFT code", "known_error": "In our tests on over 100 crystals, our DFT code's and VASP's mean charges of an element differed by 0.01 e in the median, and by about 0.3 e at most, in perchlorates, where our DFT code's match a calculation with all the electrons."}, "notes": ["A Bader charge is not an oxidation state: in a salt it's usually smaller, and in an alloy it also counts how the atoms share the space.", "Our own script averages the atoms' charges, and gives any maximum of the density on a bond between two like atoms of a non-metal or metalloid to those atoms.", "The remaining notes are on the crystal's structure and ground state.", "In our tests on five chlorides and bromides, the gap in r²SCAN with a U was up to 1.5 eV too narrow.", "r²SCAN+U+rVV10 can choose the wrong magnetic order, or give one to a crystal that really has none."], "caution": "The crystal's structure or ground state is in some doubt; see the notes after the results.", "values": {"mean_charges_e": {"K": 0.85, "Sr": 1.58, "Mn": 1.38, "Br": -0.78}, "mean_basin_volumes_Å3": {"K": 21.8, "Sr": 19.1, "Mn": 12.3, "Br": 40.7}}, "structure": {"cell": {"a": 7.412, "b": 7.951, "c": 13.059, "beta": 123.88}, "sites": [["K", "4e", 0.2861, 0.0864, 0.7541], ["Sr", "2a", 0, 0, 0], ["Mn", "2d", 0.5, 0, 0.5], ["Br", "4e", 0.1536, 0.0279, 0.266], ["Br", "4e", 0.2543, 0.6782, 0.0547], ["Br", "4e", 0.3864, 0.2069, 0.0569]], "relaxed_in": "r²SCAN+U+rVV10 (U = 1.7 eV on Mn)", "starting_structure": "a calculated one from the Alexandria database"}, "ground_state": {"method": "r²SCAN+U+rVV10", "program": "our DFT code", "energy_above_hull_meV_per_atom": 31, "magnetic_order": "antiferromagnetic", "kind_of_order_is_decided_in_this_method": false}, "notes_on_the_results": {"notes": ["The remaining notes are on the crystal's structure and ground state.", "The magnetic order is undecided, since the lowest states are too close to rank with confidence. The spins lie 7.4 Å or more apart and hardly couple, so they would be paramagnetic at all but the lowest temperatures.", "The gap depends on the order: in r²SCAN+U+rVV10 and on the same k-points, another state, with a net moment of 5.0 μB per formula unit, has a gap that is 0.09 eV narrower."]}, "run_times": {"this_property": ["Our DFT code, r²SCAN+U+rVV10 single point with Bader charges (20 atoms, 72 k-points, spin-polarised): 30 s on 16 vCPUs (AMD EPYC)."]}}